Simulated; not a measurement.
{"material": "amorphous Si₅₆Ca₄₄ oxide", "nominal_atomic_percent": {"Ca": 17.19, "O": 60.94, "Si": 21.88}, "how_its_cells_were_made": "The learned potential PET-MAD-S 1.6 cooled 6 melts of about 100 atoms (starting temperature 3600 to 4000 K) at 79 to 88 K/ps, with its pressure corrected to DFT's, to 45% of their starting temperature, and then to 300 K in a few ps. VASP, in r²SCAN+rVV10 without spin, then relaxed each glass's atoms and volume at 0 K. Springs kept the hot anions from pairing. So fast a quench leaves more disorder than a real glass has, and the composition may really crystallise or unmix.", "cell": "Number 5 of 6. One cell's values scatter about the glass's.", "atoms_in_the_cell": {"Ca": 17, "O": 61, "Si": 22}, "structure": {"method": "A learned potential's quench, last relaxed in r²SCAN+rVV10 by our DFT code.", "cubic_cell_side_angstrom": 11.087, "positions_angstrom": {"Ca": [[9.16, 3.22, 2.02], [7.24, 8.69, 4.9], [2.06, 6.78, 7.92], [0.62, 2.98, 6.57], [1.74, 8.36, 11.07], [4.93, 3.66, 0.71], [10.22, 5.94, 6.04], [10.79, 4.76, 9.3], [5.98, 6.61, 8.77], [1.67, 0.53, 3.49], [10.09, 10.42, 0.45], [3.82, 8.15, 5.04], [8.89, 0.36, 7.79], [5.63, 1.53, 6.95], [5.28, 4.96, 6.34], [1.09, 4.19, 2.77], [7.01, 0.99, 0.19]], "O": [[8.12, 10.62, 4.27], [10.93, 0.93, 7.28], [6.09, 5.08, 10.39], [1.1, 4.62, 5.06], [1.86, 1.26, 5.76], [9.21, 7.05, 4.39], [8.35, 5.73, 0.46], [3.33, 10.45, 10.59], [5.28, 3.01, 3.02], [9.53, 7.62, 1.76], [2.82, 4.89, 1.27], [6.26, 3.11, 5.44], [0.81, 7.43, 6.01], [2.65, 8.71, 8.92], [5.22, 9.62, 4.07], [7.2, 4.66, 3.37], [3.74, 11.03, 2.09], [10.16, 5.15, 2.74], [8.66, 0.58, 1.73], [4.05, 5.61, 8.4], [6.26, 0.37, 2.49], [10.62, 6.69, 8.26], [3.67, 3.83, 4.97], [7.65, 2.32, 7.88], [0.13, 2.21, 2.13], [2.81, 5.9, 3.54], [2.65, 2.53, 3.02], [0.65, 9.74, 1.89], [7.09, 7.14, 2.4], [3.25, 7.55, 1.4], [10.93, 9.45, 4.48], [2.31, 9.29, 3.86], [8.56, 4.19, 9.54], [4.28, 3.1, 7.71], [3.25, 3.84, 10.14], [10.66, 1.36, 10.74], [3.23, 6.14, 6.04], [5.04, 5.63, 2.2], [4.81, 1.47, 0.18], [2.14, 0.34, 8.41], [10.76, 8.9, 9.85], [10.1, 9.04, 7.12], [6.87, 10.51, 7.13], [6.11, 8.98, 9.27], [0.83, 3.68, 0.12], [1.51, 6.03, 10.3], [1.76, 4.26, 8.08], [7.23, 5.07, 7.48], [9.72, 4.0, 7.27], [2.13, 1.37, 0.59], [4.47, 10.53, 8.05], [0.53, 7.31, 3.08], [5.47, 8.23, 6.86], [7.84, 2.15, 3.55], [1.43, 9.87, 6.55], [8.44, 8.09, 8.82], [7.58, 8.35, 0.19], [7.37, 3.23, 0.6], [5.77, 6.6, 4.6], [8.18, 10.57, 9.96], [4.4, 1.06, 4.38]], "Si": [[0.25, 8.92, 5.98], [7.81, 0.51, 3.09], [3.37, 4.13, 8.49], [4.9, 10.96, 3.28], [6.27, 6.02, 3.22], [8.2, 3.84, 7.9], [8.11, 7.18, 1.16], [7.53, 4.54, 10.75], [3.54, 0.58, 0.57], [0.88, 8.9, 3.27], [5.74, 9.55, 7.73], [0.64, 2.04, 0.58], [3.94, 2.59, 3.91], [10.1, 8.18, 8.57], [2.11, 4.7, 10.9], [1.31, 0.34, 6.98], [10.08, 6.74, 3.07], [6.66, 3.21, 3.92], [3.5, 6.18, 2.09], [2.62, 5.15, 4.99], [3.11, 10.24, 8.96], [7.63, 9.07, 9.83]]}}, "density": {"method": "The volume that VASP's r²SCAN+rVV10 gave after the learned potential's quench.", "known_error": "It was 4% from the measured density (root mean square) in 45 oxide glasses and dense films.", "g_per_cm3": 2.77}, "thermal_conductivity": {"method": "Calculated by the harmonic theory of Allen and Feldman, in r²SCAN+rVV10 without spin, by our plane-wave PAW DFT code. That relaxed the cell's atoms again at its volume, to 0.003 eV/Å, and found its force constants by perturbation theory, at 500 eV and Γ. They were interpolated to 4×4×4 wavevectors, with the long-ranged forces of the Born charges. A mode's diffusivity sums its couplings to the others by the heat flux, and we gave that sum's delta function a Gaussian's standard deviation of 1.3 meV, which is four spacings of the lower half of the modes. The modes have Bose–Einstein statistics, and the structure is frozen at every temperature. Anharmonicity, the long free paths of sound waves, any electrons' heat and a film's interfaces are left out.", "known_error": "It usually reads low, and it failed its check on films. For about 55 bulk oxide glasses at room temperature, it gave a median 0.8 of the measured value, and 0.65 to 1.1 for eight in ten. About a quarter of those were measured as diffusivities, which we multiplied by our own heat capacities. For 19 oxide and nitride films the median was 0.8 too, but that range was 0.5 to 1.6, and it predicted the changes between one laboratory's films no better than assuming none. In–Zn and In–Ga–Zn oxides read 0.45 to 0.75, and no oxide of Hf or Zr could be checked. Other temperatures are nearly unchecked, and the cold values can be much lower still, as Si₃N₄'s was at 100 K.", "at_300_k_w_per_m_k": 0.789, "along_x_y_and_z_at_300_k_w_per_m_k": [0.791, 0.741, 0.833], "by_temperature_w_per_m_k": {"100 K": 0.424, "150 K": 0.577, "200 K": 0.675, "250 K": 0.741, "300 K": 0.789, "400 K": 0.851, "500 K": 0.889, "600 K": 0.913}}, "dielectric_response": {"method": "Perturbation theory in r²SCAN+rVV10 by our DFT code, on a shifted 2×2×2 mesh, with the ions' part from the harmonic modes at Γ. One soft mode can dominate that part in a cell.", "known_error": "These weren't themselves checked against measurements. In 356 oxide cells both constants were a median 2% above those of a method in VASP, whose static constant erred by about 25% against measured oxides. That one was 1.6 to 1.8 times too high for five of nine films with much La or Zr, and only 0.4 to 0.6 of the four highest measured constants, those of Nb₂O₅, SrTa₂O₆, LaLuO₃ and a bismuth borate.", "electronic_dielectric_constant": 2.64, "static_dielectric_constant": 7.64, "mean_born_charges_e": {"Ca": 2.36, "O": -1.76, "Si": 3.06}}, "run_times": ["r²SCAN+rVV10 relaxation, perturbation theory with a field and Allen–Feldman sums in our DFT code (100 atoms): 447 s on 16 vCPUs (AMD EPYC)."]}